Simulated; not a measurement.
{"formula": "C4H4CdN10", "space_group": "Pbcn", "property": "Bader charges", "method": {"name": "r²SCAN+rVV10, with Bader's analysis of the density", "program": "our DFT code", "known_error": "In our tests on over 100 crystals, our DFT code's and VASP's mean charges of an element differed by 0.01 e in the median, and by about 0.3 e at most, in perchlorates, where our DFT code's match a calculation with all the electrons."}, "notes": ["Sites are numbered by element in the order of the structure's list, and are given only where an element's atoms differ by 0.05 e or more.", "A Bader charge is not an oxidation state: in a salt it's usually smaller, and in an alloy it also counts how the atoms share the space.", "Our own script averages the atoms' charges, and gives any maximum of the density on a bond between two like atoms of a non-metal or metalloid to those atoms.", "The remaining notes are on the crystal's structure and ground state.", "The gap in r²SCAN+rVV10 is typically 20 to 30% too narrow, by our tests."], "structure": {"cell": {"a": 7.619, "b": 11.062, "c": 9.328}, "sites": [["Cd", "4c", 0, 0.138, 0.25], ["C", "8d", 0.1346, 0.0946, 0.5992], ["C", "8d", 0.2125, 0.3927, 0.2852], ["N", "8d", 0.0269, 0.0549, 0.4927], ["N", "8d", 0.1219, 0.4149, 0.407], ["N", "8d", 0.1931, 0.027, 0.7111], ["N", "8d", 0.1903, 0.2092, 0.6018], ["N", "8d", 0.2116, 0.2819, 0.2214], ["H", "8d", 0.126, 0.3459, 0.4808], ["H", "8d", 0.1427, 0.4973, 0.4501]], "relaxed_in": "r²SCAN+rVV10", "starting_structure": "a measured one from the Crystallography Open Database"}, "values": {"mean_charges_e": {"Cd": 1.3, "C": 1.55, "N": -0.94, "H": 0.46}, "charges_of_unlike_sites_e": {"C1": 1.51, "C2": 1.6, "N1": -0.67, "N2": -1.27, "N3": -1.3, "N4": -0.71, "N5": -0.74, "H1": 0.5, "H2": 0.43}, "mean_basin_volumes_Å3": {"Cd": 15.9, "C": 5.0, "N": 13.9, "H": 3.2}}, "ground_state": {"method": "r²SCAN+rVV10", "program": "our DFT code", "energy_above_hull_meV_per_atom": 155, "magnetic_order": "none"}, "notes_on_the_results": {"notes": ["The basins leave out 4% of the cell, where the density is under 0.001 electrons per bohr³."]}, "run_times": {"this_property": ["Our DFT code, r²SCAN+rVV10 single point with Bader charges (76 atoms, 54 k-points): 44 s on 16 vCPUs (AMD EPYC)."]}}